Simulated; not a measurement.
{"material": "amorphous SiO₂/largely crystalline HfO₂ with an oxide layer of 50% Ba and 50% Ga", "family": "dipole layers between amorphous silica and largely crystalline hafnia", "design": {"dopant": "Ga", "codopant": "Ba", "share": 50}, "added_cations_1e14_per_cm2": {"Ba": 3.63, "Ga": 3.63}, "method": "Learned potentials made this structure. NEP89 quenched the two films, and PET-MAD relaxed them, and then, with every mass set to 25 u, melted the middle of the stack at 5000 K, held it at 3200 K for 4.5 ps, cooled it to 1400 K in 9 ps and then to 100 K, and relaxed it. r²SCAN at 500 eV (PAW, Γ point, dipole correction) then relaxed it for up to 12 steps, towards 0.12 eV/Å. Atoms tagged 0 stayed where the potentials put them, and those tagged 2 moved as one body. The undoped stacks' and crystalline oxides' values were calculated beforehand in the DFT code, with the same PAW files. A threshold shift is the vacuum step of a blank, which is the same stack with a layer of HfO₂, less this stack's.", "check_against_measurements": "This method missed its check: for six elements, differences between mean shifts were 0.32 V off, where 0.25 was allowed and predicting no change gives 0.44. That supports a large change's direction, and not its size. The other quantities are unchecked. No measured shift was compared for Ba. No measured shift was compared for Ga.", "limits": "There is no silicon channel, gate metal or fixed charge, and the layer was put at the interface by hand. The potentials have no explicit long-range electrostatics. PET-MAD's energies favour large dipoles more than r²SCAN's do, so it probably exaggerates differences between layers. The slab's free faces can set its gap. The melt's height is fixed by an assumed volume for each oxide, which the added thickness mostly repeats.", "note": "This is one small glass. Its step scatters from glass to glass by 0.6 to 1.2 V, depending on the layer, so only the mean of many is a prediction. A state's shares are as the DFT code divides it among the atoms, and another division would give other shares.", "zero_of_the_shifts": "The blank only adds HfO₂ to HfO₂, which should shift nothing, yet its vacuum step lies 0.26 ± 0.05 V from that of the stack with no layer, for an unknown cause. So the zero of these shifts is unsure by about that much, and those from the blank were mostly more negative than the measured ones.", "threshold_shift_of_all_cells_V": {"mean": -0.695, "standard_error": 0.082, "cells": 128, "mean_from_the_stack_with_no_layer": -0.43}, "r2SCAN": {"vacuum_step_hafnia_less_silica_eV": 1.192, "slab_gap_eV": 2.764, "highest_filled_state_shares": {"O": 0.95, "Si": 0.0, "Hf": 0.05, "Ba": 0.0, "Ga": 0.0}, "lowest_empty_state_shares": {"O": 0.68, "Si": 0.22, "Hf": 0.0, "Ba": 0.03, "Ga": 0.06}, "threshold_shift_V": -2.888, "largest_force_left_eV_per_angstrom": 0.091, "dopants": {"Ba": {"effective_coordination_number": 5.38, "oxygen_bond_angstrom": 2.692, "share_of_its_oxygens_on_Si": 0.58, "share_of_its_oxygens_on_Hf": 0.38}, "Ga": {"effective_coordination_number": 4.18, "oxygen_bond_angstrom": 1.859, "share_of_its_oxygens_on_Si": 0.56, "share_of_its_oxygens_on_Hf": 0.38}}, "Si_O_Si_bridges": 41, "oxygens_on_one_Si": 14, "O_O_bonds": 0}, "structure_from_the_learned_potentials": {"cell_angstrom": [10.5, 10.5, 29.0], "elements": "O O O O O Si Si O O O O O O O Si O O Si O O O Si Si Si Si O O Si O O O Si O Si O O O O O O O Si O O O Si O Si O O Si Si O O Si O Si O O Si Si O O O Si O Si O O Si O Si O O O O Hf Hf O Hf Hf O O O O O O O O Hf O O Hf Hf O Hf O Hf Hf O O O Hf O Hf Hf O Hf O Hf O O O O Hf O Hf Hf O Hf O Hf O Hf O O O O O O O O O O O O O O O Hf Hf Hf O O O O Ba O Ga Ba O Ba O Ga O O O O Ga O Ga Ba", "tags": "000100001100000111100001011101001111100100100110101111101101001110011110211212212211111222212122211111211222112122121222111211122212112221212112111111111111111111", "positions_angstrom": [[8.595, 2.858, 5.194], [7.49, 2.323, 7.504], [4.572, 2.184, 7.788], [6.772, 7.883, 10.507], [8.938, 7.068, 8.445], [7.246, 3.088, 6.095], [4.482, 1.883, 6.199], [7.182, 4.684, 6.378], [7.617, 3.385, 11.598], [2.879, 1.47, 9.432], [0.291, 10.341, 7.858], [3.583, 8.041, 5.742], [9.866, 8.601, 6.152], [5.073, 6.066, 6.306], [10.054, 2.414, 5.796], [10.198, 4.488, 11.584], [2.262, 4.948, 12.201], [4.026, 2.726, 9.212], [3.446, 4.245, 9.547], [5.875, 2.416, 5.515], [7.478, 7.368, 6.344], [3.532, 6.531, 6.346], [8.811, 2.454, 8.426], [5.972, 7.768, 11.966], [6.568, 6.095, 6.881], [8.937, 3.715, 9.402], [4.509, 10.314, 10.305], [2.932, 1.491, 14.237], [2.935, 6.519, 7.867], [0.801, 8.596, 15.137], [10.207, 0.818, 5.458], [3.209, 9.513, 6.33], [5.173, 3.902, 12.498], [8.034, 7.643, 14.331], [7.264, 8.508, 15.474], [1.371, 2.03, 13.757], [9.064, 1.174, 9.388], [2.65, 5.409, 5.532], [6.499, 6.269, 8.502], [5.354, 2.684, 10.148], [4.184, 0.282, 5.954], [2.167, 3.931, 6.073], [1.22, 5.726, 9.818], [8.343, 9.506, 7.971], [10.048, 2.59, 7.406], [7.62, 6.85, 9.532], [6.021, 1.328, 12.157], [9.527, 10.202, 8.868], [8.162, 5.83, 10.654], [0.786, 3.398, 5.37], [10.426, 9.506, 14.19], [4.85, 0.213, 11.876], [1.994, 9.648, 10.332], [5.404, 9.278, 12.43], [0.995, 5.579, 11.455], [2.064, 4.099, 7.708], [3.14, 10.247, 9.384], [0.697, 9.844, 12.746], [1.741, 9.798, 5.734], [8.708, 4.349, 10.869], [8.673, 8.107, 7.176], [3.147, 9.31, 7.932], [0.714, 7.099, 11.92], [4.656, 6.81, 12.02], [0.111, 2.039, 14.951], [3.262, 2.797, 5.669], [2.335, 5.307, 8.778], [9.765, 9.362, 10.198], [9.945, 0.52, 14.756], [6.025, 2.902, 11.623], [9.323, 3.063, 14.998], [0.245, 10.005, 6.268], [3.979, 2.682, 23.739], [5.084, 0.27, 17.742], [2.802, 6.166, 19.26], [1.537, 2.682, 23.8], [9.102, 0.807, 19.64], [2.687, 4.431, 23.374], [9.187, 7.931, 21.785], [3.846, 4.362, 19.503], [0.098, 6.18, 22.275], [9.228, 9.686, 23.736], [5.189, 6.194, 20.123], [2.573, 2.69, 19.743], [8.163, 4.746, 17.786], [5.176, 9.709, 20.123], [3.004, 3.917, 17.42], [9.227, 2.685, 23.738], [6.786, 2.683, 23.793], [2.686, 0.931, 23.373], [6.467, 0.933, 21.975], [6.212, 5.931, 16.254], [7.933, 4.432, 23.367], [4.574, 4.184, 16.064], [1.537, 9.679, 23.798], [0.1, 2.683, 22.27], [9.189, 0.939, 21.782], [1.228, 9.742, 18.59], [3.913, 0.968, 19.628], [10.393, 9.718, 20.187], [10.487, 8.197, 18.185], [5.078, 2.586, 20.103], [2.686, 7.93, 23.376], [0.093, 0.937, 18.293], [1.367, 2.652, 18.079], [5.348, 6.183, 22.265], [6.462, 4.433, 21.976], [7.933, 7.932, 23.368], [6.441, 3.39, 15.616], [6.542, 6.098, 18.532], [3.939, 0.933, 21.788], [2.744, 8.602, 17.688], [6.786, 6.184, 23.791], [3.98, 9.685, 23.745], [9.145, 7.884, 19.671], [3.938, 7.937, 21.788], [3.745, 7.878, 19.562], [7.936, 0.933, 23.365], [1.215, 0.932, 21.984], [0.102, 9.68, 22.269], [7.761, 0.676, 18.107], [9.395, 4.629, 19.578], [5.286, 4.523, 18.098], [5.349, 2.683, 22.266], [3.859, 5.528, 14.699], [10.445, 6.235, 20.153], [9.851, 2.692, 20.096], [1.213, 4.434, 21.988], [1.539, 6.18, 23.806], [3.982, 6.183, 23.742], [5.276, 7.829, 18.077], [6.787, 9.684, 23.793], [9.073, 8.728, 13.707], [2.636, 9.63, 20.02], [9.184, 4.439, 21.783], [3.935, 4.437, 21.786], [9.228, 6.182, 23.747], [7.929, 9.608, 20.128], [1.215, 7.927, 21.987], [6.591, 9.585, 18.665], [5.348, 9.684, 22.27], [8.007, 4.563, 15.827], [4.567, 8.887, 15.542], [6.464, 7.934, 21.976], [8.636, 6.225, 14.861], [0.286, 4.319, 18.157], [2.939, 8.335, 13.757], [6.994, 7.282, 13.115], [5.737, 7.7, 16.16], [1.333, 6.416, 16.993], [1.056, 2.325, 16.166], [7.108, 0.837, 15.546], [3.527, 0.803, 12.719], [3.638, 10.043, 16.742], [2.62, 0.79, 17.962], [3.87, 2.623, 14.86], [7.951, 6.085, 19.94], [2.809, 0.196, 15.162], [0.606, 8.772, 11.231], [7.693, 7.901, 18.196], [4.005, 5.236, 12.865], [0.914, 1.662, 11.286]]}, "structure_after_r2SCAN": {"cell_angstrom": [10.5, 10.5, 29.0], "elements": "O O O O O Si Si O O O O O O O Si O O Si O O O Si Si Si Si O O Si O O O Si O Si O O O O O O O Si O O O Si O Si O O Si Si O O Si O Si O O Si Si O O O Si O Si O O Si O Si O O O O Hf Hf O Hf Hf O O O O O O O O Hf O O Hf Hf O Hf O Hf Hf O O O Hf O Hf Hf O Hf O Hf O O O O Hf O Hf Hf O Hf O Hf O Hf O O O O O O O O O O O O O O O Hf Hf Hf O O O O Ba O Ga Ba O Ba O Ga O O O O Ga O Ga Ba", "tags": "000100001100000111100001011101001111100100100110101111101101001110011110211212212211111222212122211111211222112122121222111211122212112221212112111111111111111111", "positions_angstrom": [[8.595, 2.858, 5.194], [7.49, 2.323, 7.504], [4.572, 2.184, 7.788], [6.846, 7.876, 10.476], [8.938, 7.068, 8.445], [7.246, 3.088, 6.095], [4.482, 1.883, 6.199], [7.182, 4.684, 6.378], [7.695, 3.325, 11.565], [2.941, 1.434, 9.454], [0.291, 10.341, 7.858], [3.583, 8.041, 5.742], [9.866, 8.601, 6.152], [5.073, 6.066, 6.306], [10.054, 2.414, 5.796], [10.247, 4.445, 11.55], [2.319, 5.018, 12.194], [4.057, 2.714, 9.225], [3.456, 4.232, 9.538], [5.875, 2.416, 5.515], [7.478, 7.368, 6.344], [3.532, 6.531, 6.346], [8.811, 2.454, 8.426], [6.081, 7.696, 11.946], [6.568, 6.095, 6.881], [8.953, 3.734, 9.361], [4.638, 10.215, 10.154], [3.2, 1.269, 14.038], [2.935, 6.519, 7.867], [0.932, 8.648, 15.085], [10.207, 0.818, 5.458], [3.209, 9.513, 6.33], [5.23, 3.782, 12.417], [8.24, 7.547, 14.246], [7.44, 8.262, 15.466], [1.68, 1.902, 13.587], [9.05, 1.169, 9.374], [2.65, 5.409, 5.532], [6.499, 6.269, 8.502], [5.432, 2.681, 10.073], [4.184, 0.282, 5.954], [2.167, 3.931, 6.073], [1.218, 5.708, 9.806], [8.343, 9.506, 7.971], [10.048, 2.59, 7.406], [7.645, 6.818, 9.528], [6.176, 1.216, 11.978], [9.527, 10.202, 8.868], [8.184, 5.79, 10.636], [0.786, 3.398, 5.37], [10.546, 9.508, 14.116], [4.997, 0.107, 11.722], [2.061, 9.584, 10.297], [5.498, 9.197, 12.338], [1.012, 5.556, 11.452], [2.064, 4.099, 7.708], [3.201, 10.214, 9.376], [0.805, 9.797, 12.657], [1.741, 9.798, 5.734], [8.757, 4.321, 10.854], [8.673, 8.107, 7.176], [3.147, 9.31, 7.932], [0.649, 7.065, 11.872], [4.804, 6.694, 11.978], [0.44, 1.965, 14.774], [3.262, 2.797, 5.669], [2.335, 5.307, 8.778], [9.8, 9.378, 10.188], [10.095, 0.547, 14.566], [6.115, 2.81, 11.556], [9.819, 3.129, 14.669], [0.245, 10.005, 6.268], [4.441, 2.129, 23.369], [5.493, -0.239, 17.335], [3.233, 5.654, 18.932], [1.999, 2.128, 23.43], [9.53, 0.247, 19.29], [3.148, 3.878, 23.004], [9.649, 7.377, 21.415], [4.283, 3.828, 19.164], [0.56, 5.627, 21.905], [9.689, 9.132, 23.365], [5.619, 5.667, 19.769], [2.998, 2.155, 19.478], [8.578, 4.344, 17.384], [5.611, 9.184, 19.738], [3.432, 3.43, 17.21], [9.689, 2.132, 23.368], [7.247, 2.13, 23.422], [3.148, 0.377, 23.003], [6.928, 0.38, 21.604], [6.507, 5.55, 15.901], [8.394, 3.879, 22.996], [4.952, 3.824, 15.834], [1.999, 9.126, 23.428], [0.562, 2.129, 21.899], [9.651, 0.386, 21.412], [1.61, 9.159, 18.173], [4.326, 0.443, 19.293], [10.823, 9.162, 19.803], [10.917, 7.58, 17.839], [5.517, 2.04, 19.714], [3.148, 7.376, 23.005], [0.458, 0.337, 17.874], [1.653, 2.093, 17.956], [5.81, 5.63, 21.895], [6.924, 3.88, 21.606], [8.395, 7.378, 22.997], [6.824, 3.09, 15.206], [6.962, 5.624, 18.217], [4.401, 0.38, 21.418], [3.151, 8.088, 17.292], [7.248, 5.63, 23.421], [4.441, 9.132, 23.375], [9.575, 7.337, 19.319], [4.4, 7.384, 21.418], [4.146, 7.372, 19.241], [8.398, 0.38, 22.995], [1.676, 0.378, 21.614], [0.564, 9.127, 21.898], [8.136, 0.222, 17.813], [9.802, 4.11, 19.244], [5.767, 4.005, 17.761], [5.81, 2.129, 21.896], [4.012, 5.266, 14.651], [10.865, 5.678, 19.795], [10.458, 2.132, 19.662], [1.674, 3.88, 21.618], [2.001, 5.627, 23.436], [4.444, 5.63, 23.372], [5.653, 7.333, 17.752], [7.249, 9.13, 23.423], [9.164, 8.761, 13.661], [3.027, 9.088, 19.64], [9.646, 3.885, 21.413], [4.397, 3.883, 21.415], [9.689, 5.629, 23.377], [8.358, 9.073, 19.745], [1.676, 7.374, 21.616], [7.025, 9.066, 18.275], [5.81, 9.13, 21.9], [8.318, 4.365, 15.453], [4.762, 8.435, 15.144], [6.926, 7.38, 21.606], [8.929, 6.125, 14.58], [0.698, 3.84, 17.858], [2.927, 8.123, 13.596], [7.147, 7.242, 13.051], [5.888, 7.275, 15.864], [1.811, 5.769, 16.695], [1.416, 2.029, 15.983], [7.272, 0.564, 15.378], [3.667, 0.72, 12.463], [3.978, 9.625, 16.414], [2.998, 0.303, 17.648], [4.23, 2.317, 14.635], [8.36, 5.542, 19.623], [3.153, -0.084, 14.87], [0.644, 8.731, 11.178], [8.112, 7.359, 17.884], [4.116, 5.136, 12.822], [0.945, 1.572, 11.258]]}, "run_times": ["melt and quench of 2 cells with the learned potential PET-MAD, 64 runs (162 atoms): 2,363 to 5,085 s each on 4 vCPUs (AMD EPYC, Intel Xeon).", "r²SCAN relaxation, 128 runs (162 atoms): 105 to 721 s each on 16 vCPUs (AMD EPYC, Intel Xeon).", "HSE06 single point, 4 runs (162 atoms): 420 to 1,134 s each on 16 vCPUs (AMD EPYC, Intel Xeon)."]}